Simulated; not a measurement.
{"formula": "Y2SiP", "space_group": "Cmcm", "property": "orbital make-up of the electronic states", "method": {"name": "r²SCAN, with Löwdin's projections of the states", "program": "our DFT code", "known_error": "In our tests on 61 crystals, our DFT code and VASP agreed within 0.05 eV on a centre and 1 point on a share nine times in ten, but another choice of orbitals often changes a share by 10 to 60% of itself, and typically moves a centre by 0.1 eV, or by 0.3 for an early metal's d and 0.7 for a metal's p."}, "notes": ["Our DFT code projects the states on free atoms' orbitals, made orthogonal by Löwdin's method, and our own script averages over energy, so counts and shares are approximate.", "A shell's centre is the mean energy of the middle 80% of its filled states, over all its element's atoms, and its marks are the means around their 10% and 90% points. Its count includes its share of the bonds, so a formally empty shell has one too.", "Energies are from the Fermi level, and states are counted down to −17 eV. A shell may have gaps between its marks, so its centre is a mean and needn't be a level. Weight in a distant band can pull a mark far out, and the centre too.", "Densities of states are of both spins, and are converged to about 5%, except beside narrow peaks and in dips. Those at the Fermi level are averaged over about 0.1 eV, so beside a steep edge they take in its tail.", "The rest of the states lies in shells that aren't named, such as most elements' outer s, or in no orbital, as between the atoms. Most metals' empty p shells aren't projected on, so their neighbours' counts and shares take in part of that weight.", "The d shell of Y is wide enough to take in part of the neighbours' states, so its weight in the filled states and at the Fermi level can be too high."], "values": {"filled_shells": {"Y 4d": {"electrons_per_atom": 2.1, "centre_eV": null, "lower_mark_eV": null, "upper_mark_eV": -0.4}, "Si 3p": {"electrons_per_atom": 3.0, "centre_eV": -2.97, "lower_mark_eV": null, "upper_mark_eV": -1.3}, "P 3p": {"electrons_per_atom": 4.0, "centre_eV": -2.75, "lower_mark_eV": -4.0, "upper_mark_eV": -1.8}}, "states_at_the_fermi_level_per_eV_per_atom": 0.29, "mean_states_per_eV_per_atom_in_ranges_from_the_fermi_level": {"−1.5 to 0 eV": 0.26, "−0.3 to 0 eV": 0.33, "0 to 0.3 eV": 0.28, "0 to 1.5 eV": 0.41}, "shares_at_the_fermi_level_percent": {"Y 4d": 75, "Si 3p": 15, "P 3p": 4, "the rest": 6}, "states_at_the_fermi_level_per_eV_per_atom_of_its_element": {"Y 4d": 0.43, "Si 3p": 0.17, "P 3p": 0.049}}, "structure": {"cell": {"a": 4.153, "b": 22.214, "c": 3.907}, "sites": [["Y", "4c", 0, 0.0661, 0.25], ["Y", "4c", 0, 0.3131, 0.25], ["Si", "4c", 0, 0.4637, 0.25], ["P", "4c", 0, 0.1879, 0.25]], "relaxed_in": "r²SCAN", "starting_structure": "a calculated one from the Alexandria database"}, "ground_state": {"method": "r²SCAN", "program": "our DFT code", "energy_above_hull_meV_per_atom": 19, "magnetic_order": "none"}, "notes_on_the_results": {"notes": ["Part of Y 4d lies far down, among the s bands, which pull its lower mark down to −8.0 eV, and can pull its centre too, which comes out at −2.67 eV, so neither is given as a value.", "Part of Si 3p lies far down, among the s bands, which pull its lower mark down to −6.3 eV, so that isn't given as a value.", "Within 1.5 eV of the Fermi level the density of states, per eV and atom and averaged over about 0.1 eV, is highest (0.70) at the upper end of that range. Within 1.5 eV of the Fermi level it is lowest (0.12) at −0.95 eV."]}, "run_times": {"this_property": ["Our DFT code, r²SCAN single point with density of states (8 atoms, 9×9×9 k-mesh, 4,352-point k-mesh for the density of states): 31 s on 16 vCPUs (AMD EPYC)."]}}